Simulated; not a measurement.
{"formula": "PbAl2O4", "space_group": "Ama2", "property": "lattice thermal conductivity", "of": {"temperature_K": 300}, "method": {"name": "the phonons' Boltzmann equation with three-phonon, four-phonon and isotope scattering, and wave-like tunnelling between branches, on forces from r²SCAN", "program": "The DFT code, phono3py 4.13 and FourPhonon 1.3, with our own scripts for the force constants", "known_error": "In our test of r²SCAN near 300 K on 44 crystals that are bonded in three dimensions, it lay typically 13% above single crystals' measured values and 50% above polycrystals', and one in ten was off by a factor of 2."}, "notes": ["The conductivity is a mean over directions, for the perfect lattice as it is at 0 K, whether or not that survives to this temperature.", "The force constants were fitted to the forces in 100 randomly displaced supercells, with Born charges found by perturbation theory with r²SCAN.", "The strongest bonds set the cubic forces' share, which says little of a loosely held atom.", "The carriers' medians are weighted by the heat that each mode carries, and that of the free path needn't be the product of the other two. These medians follow whichever modes still carry the heat, so more scattering can raise them.", "Branches are counted from the lowest at each wavevector.", "The phonons' mesh has 450 wavevectors, and a listed mode's share of the heat is that of all its equivalent wavevectors together. The modes nearest Γ also stand for the longer waves that the mesh misses, so their shares, and those of the lowest frequencies, depend on the mesh. The four-phonon rates are sampled at random, so the lifetime and share of a mode that is scattered mostly that way can be far off.", "Tunnelling between branches is in the conductivity, and is left out of the shares of the heat and of the medians.", "An element's sites are numbered in the order in which the structure lists them.", "Wavevectors q are in the reciprocal axes of the conventional cell.", "The vibrations are calculated without spin–orbit coupling, which can shift them with such heavy atoms.", "The remaining notes are on the crystal's structure and ground state.", "The gap in r²SCAN is typically 20 to 30% too narrow, by our tests.", "With spin–orbit coupling a gap in r²SCAN is usually too narrow, so it needn't be nearer the real one than the gap without."], "structure": {"cell": {"a": 8.467, "b": 9.252, "c": 5.084}, "sites": [["Pb", "4b", 0.25, 0.0299, 0], ["Al", "8c", 0.0542, 0.1718, 0.4687], ["O", "4a", 0, 0, 0.3588], ["O", "4b", 0.25, 0.1856, 0.3501], ["O", "8c", 0.0555, 0.1911, 0.8126]], "relaxed_in": "r²SCAN", "starting_structure": "a measured one from the Crystallography Open Database"}, "values": {"conductivity_W_per_m_K": 2.3, "conductivity_by_axis_W_per_m_K": {"a": 2.1, "b": 2.8, "c": 2.1}, "isotopically_pure_conductivity_W_per_m_K": 2.3, "conductivity_in_100_nm_grains_W_per_m_K": 2.1, "conductivity_by_axis_within_one_100_nm_grain_W_per_m_K": {"a": 1.8, "b": 2.6, "c": 1.8}, "frequency_below_which_heat_is_carried_in_100_nm_grains_cm-1": {"50%": 160, "90%": 501}, "percent_of_heat_by_the_lowest_three_branches_in_100_nm_grains": 32, "lattice_thermal_diffusivity_mm2_per_s": 1.1, "isochoric_heat_capacity_MJ_per_m3_K": 2.06, "heat_carriers": {"median_free_path_nm": 2.7, "median_speed_km_per_s": 2.2, "median_lifetime_ps": 1.2, "percent_of_heat_capacity_that_carries_half_the_heat": 7.5}, "frequency_below_which_heat_is_carried_cm-1": {"50%": 124, "90%": 448}, "percent_of_heat_by_frequency_cm-1": {"0 to 100": 47, "100 to 200": 16, "200 to 300": 14, "300 to 400": 10, "400 to 500": 4, "500 to 600": 4, "over 600": 5}, "percent_of_heat_by_branch": {"1": 9, "2": 15, "3": 16, "4": 2, "5": 2, "6": 1, "7 to 42": 54}, "modes_that_carry_the_most_heat": [{"branch": 3, "at": "q = (0, 0, 1/9)", "equivalent_wavevectors": 2, "frequency_cm-1": 36, "speed_km_per_s": 4.5, "lifetime_ps": 29, "percent_of_heat": 4.9}, {"branch": 3, "at": "q = (0, 1/5, 0)", "equivalent_wavevectors": 2, "frequency_cm-1": 34, "speed_km_per_s": 4.2, "lifetime_ps": 16, "percent_of_heat": 2.5}, {"branch": 3, "at": "q = (1/5, 0, 0)", "equivalent_wavevectors": 2, "frequency_cm-1": 36, "speed_km_per_s": 3.4, "lifetime_ps": 21, "percent_of_heat": 2.4}, {"branch": 2, "at": "q = (1/5, 1/5, 0)", "equivalent_wavevectors": 4, "frequency_cm-1": 29, "speed_km_per_s": 2.5, "lifetime_ps": 22, "percent_of_heat": 2.2}, {"branch": 2, "at": "q = (0, 1/5, 1/9)", "equivalent_wavevectors": 4, "frequency_cm-1": 31, "speed_km_per_s": 3.1, "lifetime_ps": 15, "percent_of_heat": 2.0}, {"branch": 2, "at": "q = (1/5, 0, 1/9)", "equivalent_wavevectors": 4, "frequency_cm-1": 30, "speed_km_per_s": 2.5, "lifetime_ps": 20, "percent_of_heat": 1.9}, {"branch": 2, "at": "q = (1/5, 1/5, 1/9)", "equivalent_wavevectors": 8, "frequency_cm-1": 35, "speed_km_per_s": 2.2, "lifetime_ps": 13, "percent_of_heat": 1.8}, {"branch": 1, "at": "q = (1/5, 1/5, 0)", "equivalent_wavevectors": 4, "frequency_cm-1": 27, "speed_km_per_s": 2.4, "lifetime_ps": 17, "percent_of_heat": 1.5}], "heat_capacity_weighted_anharmonic_linewidth_percent_of_frequency": 2.8, "cubic_forces_at_classical_thermal_displacements_percent_of_harmonic": 15, "four_phonon_percent_of_heat_carrying_phonons_scattering": 22, "tunnelling_percent_of_conductivity": 16}, "ground_state": {"method": "r²SCAN", "program": "dft", "energy_above_hull_meV_per_atom": 6, "magnetic_order": "none"}, "notes_on_the_results": {"notes": ["The conductivity would be 29% higher without four-phonon scattering, and unchanged in the relaxation-time approximation.", "Our own correction for the longest sound waves, which phono3py's mesh samples poorly, gives 9% of the conductivity.", "The grains' walls are taken to scatter every phonon. The conductivity in grains includes 0.37 W/(m K) of tunnelling, which was calculated again with the walls' scattering added to the modes' widths. The values by axis within one grain include tunnelling.", "Tunnelling isn't calculated again for the mean values without four-phonon scattering and with one isotope of each element, but is held at 0.37 W/(m K).", "By the fitted force constants, the lowest optical mode at Γ is 52 cm⁻¹, with 78% of its kinetic energy on Pb and 20% on O; and the lowest mode of the waves that double the cell, at q = (1/2, 0, 0), is 36 cm⁻¹, with 72% of its kinetic energy on Pb, 18% on O (10% on O3) and 11% on Al. Under 40 cm⁻¹ the fit can be off by tens of cm⁻¹, and can hide a weak instability. A mode can be low because its atoms are heavy, so these shares needn't show which atom is held most loosely.", "A separate calculation of its harmonic spectrum, by frozen waves, found no imaginary mode at its own wavevectors."]}, "run_times": {"this_property": ["Drawing of randomly displaced supercells: 3 s on 4 vCPUs (AMD EPYC).", "r²SCAN single point, 96 runs: from 8 s (56 atoms, 6 k-points) to 56 s (42 atoms, 2×2×2 k-mesh) on 4 vCPUs, summing to 36 min.", "r²SCAN single point, 8 runs: from 5 s to 10 s (both of those: 70 atoms, 4 k-points) on 16 vCPUs (AMD EPYC), summing to 62 s.", "r²SCAN DFPT permittivity and Born charges with their ground state (14 atoms, 48 k-points, further k-points of its own for the field's response): 10 s on 16 vCPUs (AMD EPYC).", "phono3py and FourPhonon, phonon Boltzmann transport with three-phonon scattering and randomly sampled four-phonon processes, after a fit of force constants to given forces (14 atoms, 450 three-phonon q-points): 3.4 min on 16 vCPUs (AMD EPYC).", "Together these used 3.7 vCPU-hours."]}}